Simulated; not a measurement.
{"formula": "MnVP2O7", "space_group": "C2", "property": "lattice thermal conductivity", "of": {"temperature_K": 600}, "method": {"name": "the phonons' Boltzmann equation with three-phonon, four-phonon and isotope scattering but none by spins, and wave-like tunnelling between branches, on forces from r²SCAN+U", "program": "The DFT code, phono3py 4.13 and FourPhonon 1.3, with our own scripts for the force constants", "known_error": "In our tests near 300 K, some in PBEsol, crystals that were too anharmonic for this method or had imaginary modes came out at 0.3 to 4 times the measured value."}, "notes": ["The crystal is taken as perfectly ordered, and any mixing of its elements on one kind of site, as in a solid solution, would usually lower the conductivity, and greatly if their masses differ widely.", "The forces are those of the ferrimagnetic state that was calculated, at 0 K. Heat that the spins carry is left out, and so is their scattering of phonons. That scattering would lower the lattice's part, above all where the spins are disordered. In our test at 300 K, MnF₂, MnO and MnTe, and NiO and Fe₂O₃ with a U, came out at 0.7 to 1.4 times their measured conductivities, but Cr₂O₃ at 3.4 times.", "An element's sites are numbered in the order in which the structure lists them.", "Wavevectors q are in the reciprocal axes of the conventional cell. After ≡ comes the shortest equivalent one.", "The remaining notes are on the crystal's structure and ground state.", "In our tests on oxides, the gap in r²SCAN with a U missed measured ones by 0.5 eV on average, and was about as often too wide as too narrow.", "r²SCAN+U can choose the wrong magnetic order, or give one to a crystal that really has none."], "caution": "Some of these results are doubtful; see the notes after them.", "structure": {"cell": {"a": 6.604, "b": 8.52, "c": 4.541, "beta": 102.13}, "sites": [["Mn", "2a", 0, 0, 0], ["V", "2a", 0, 0.6241, 0], ["P", "4c", 0.2158, 0.3021, 0.4094], ["O", "2b", 0, 0.2725, 0.5], ["O", "4c", 0.1293, 0.8094, 0.2908], ["O", "4c", 0.2122, 0.4533, 0.2332], ["O", "4c", 0.2392, 0.1567, 0.2213]], "relaxed_in": "r²SCAN+U (U = 1.7 eV on Mn and 1 eV on V)", "starting_structure": "a calculated one from the Open Quantum Materials Database"}, "values": {"conductivity_W_per_m_K": null}, "ground_state": {"method": "r²SCAN+U", "program": "dft", "energy_above_hull_meV_per_atom": 8, "magnetic_order": "ferrimagnetic", "kind_of_order_is_decided_in_this_method": false}, "notes_on_the_results": {"notes": ["The conductivity isn't settled, since the calculation gives its phonons a mean width of 10.9% of their frequencies, which is too wide for the method, whose limit is 8%. That width may be the method's error, since the crystal has stiff bonds, with phonons up to 1204 cm⁻¹, and where such bonds swing, as in a molecular ion, this method can overstate four-phonon scattering. Without four-phonon scattering, whose calculated rates are unsure once they are so high, the mean width would be 4.8%. The fitted force constants give no imaginary phonon.", "The solution itself came to 1.70 W/(m K), as a mean over directions. That and the figures below may be far off, and count as no values. In our tests, crystals that were too anharmonic mostly came out at 0.4 to 0.9 times their measured conductivities, but CuI at 4 times. The force constants were fitted to the forces in 142 randomly displaced supercells, with Born charges found by perturbation theory with PBEsol+U, on the crystal as relaxed in that, with a U of 3.9 eV on Mn and 2.4 eV on V.", "By direction, the solution came to 1.60 W/(m K) along a, 1.72 along b and 1.73 along c, and its principal values are 1.57, 1.72 and 1.80. The lowest lies 21° from a.", "The heat capacity is 3.16 MJ/(m³ K). In displacements as large as classical thermal motion's, the cubic forces are 19% of the harmonic ones. The strongest bonds set that figure, which says little of a loosely held atom. Over all the modes, most of which carry little heat, the phonons' widths are on average 10.9% of their frequencies, and would be 4.8% without four-phonon scattering. Four-phonon collisions make 35% of the scattering of those that carry the heat.", "Half of the heat is carried by phonons below 131 cm⁻¹, and nine tenths below 388, in a spectrum that reaches 1204 and whose widest gap runs from 723 to 937. Half is carried by free paths of over 1.3 nm, in modes that hold 2.3% of the heat capacity. Half is carried by phonons that are faster than 2.9 km/s, and half by those that live longer than 0.49 ps. These medians follow whichever modes still carry the heat, so more scattering can raise them.", "By frequency, in steps of 100 cm⁻¹ from zero, the shares of the heat are 47, 21, 15, 7, 2 and 4%, with 4% above 600. By branch, counted from the lowest at each wavevector, the first 6 carry 24, 15, 10, 3, 4 and 4%, and the other 27 together 40%.", "These are the 8 modes with the largest shares of the heat on this mesh of 770 wavevectors, each with its number of equivalent wavevectors, its frequency, speed and lifetime, and their joint share: branch 1 at q = (0, 1/5, 1/11), ×4, 30 cm⁻¹, 3.4 km/s, 15 ps, 5.0%; branch 1 at q = (1/7, 1/5, 0), ×4, 40 cm⁻¹, 4.5 km/s, 6.9 ps, 4.2%; branch 3 at q = (0, 0, 1/11), ×2, 48 cm⁻¹, 6.7 km/s, 4.6 ps, 3.0%; branch 2 at q = (0, 0, 1/11), ×2, 33 cm⁻¹, 4.9 km/s, 5.9 ps, 2.1%; branch 2 at q = (1/7, 0, −1/11), ×2, 34 cm⁻¹, 3.5 km/s, 8.8 ps, 1.8%; branch 1 at q = (0, 1/5, 2/11), ×4, 51 cm⁻¹, 4.5 km/s, 3.9 ps, 1.7%; branch 1 at q = (1/7, 0, −1/11), ×2, 27 cm⁻¹, 3.7 km/s, 7.1 ps, 1.5%; branch 3 at q = (0, 1/5, 0), ×2, 56 cm⁻¹, 6.7 km/s, 1.7 ps, 1.4%. The modes nearest Γ also stand for the longer waves that the mesh misses, so their shares, and those of the lowest frequencies, depend on the mesh. The four-phonon rates are sampled at random, so the lifetime and share of a mode that is scattered mostly that way can be far off.", "It would be 54% higher without four-phonon scattering, the same with one isotope of each element, and the same by relaxation times, which treat every collision as resisting the flow. Tunnelling between modes gives 44% of it, or 0.75 W/(m K), which is left out of the shares of the heat above. Our own correction for the longest sound waves, which phono3py's mesh samples poorly, gives 6% of the conductivity. In grains of 100 nm, whose walls scatter every phonon, it is 1.62 W/(m K), or 95% as much. That includes 0.75 W/(m K) of tunnelling, which was calculated again with the walls' scattering added to the modes' widths. Of the heat in those grains, tunnelling aside, half is carried below 147 cm⁻¹ and nine tenths below 430, and the lowest three branches carry 44%. With tunnelling, the conductivity within such a grain is 1.56 W/(m K) along a, 1.62 along b and 1.63 along c. Tunnelling isn't calculated again for the mean values without four-phonon scattering and with one isotope of each element, but is held at 0.75 W/(m K).", "By the fitted force constants, the lowest optical mode at Γ is 102 cm⁻¹, with 72% of its kinetic energy on Mn and 19% on O; and the lowest mode of the waves that double the cell, at q = (1, 0, 1/2) ≡ (0, 1, 1/2), is 67 cm⁻¹, with 74% of its kinetic energy on O (39% on O1 and 25% on O3), 12% on V and 11% on P. A mode can be low because its atoms are heavy, so these shares needn't show which atom is held most loosely.", "At 600 K its phonons are strongly damped. Heat then also shifts their frequencies, which is left out, and can change the value by a third or more. The widths and the four-phonon share may be too high, and the conductivity too low, since the crystal has stiff bonds, with phonons up to 1204 cm⁻¹, and where such bonds swing, as in a molecular ion, this method can overstate four-phonon scattering.", "A separate calculation of its harmonic spectrum, by frozen waves, found no imaginary mode at its own wavevectors.", "The remaining notes are on the crystal's structure and ground state.", "The magnetic order is undecided, since the lowest states are too close to rank with confidence.", "The gap depends on the order: in r²SCAN+U and on the same k-points, another state, with opposed spins and no net moment, has a gap that is 0.16 eV wider."]}, "run_times": {"this_property": ["Drawing of randomly displaced supercells: 2 s on 4 vCPUs (AMD EPYC).", "r²SCAN+U single point, 118 runs (spin-polarised): from 9 s (55 atoms, 4 k-points) to 21 s (44 atoms, 12 k-points) on 16 vCPUs (AMD EPYC), summing to 28 min.", "r²SCAN+U single point, 28 runs (spin-polarised): from 15 s (33 atoms, 2×2×2 k-mesh) to 36 s (44 atoms, 6 k-points) on 4 vCPUs (AMD EPYC), summing to 12 min.", "PBEsol+U single point, 2 runs (11 atoms, spin-polarised): 11 s (80 k-points) and 26 s (324 k-points) on 4 vCPUs (AMD EPYC).", "PBEsol+U relaxation (11 atoms, 80 k-points, spin-polarised, 6 steps): 24 s on 4 vCPUs (AMD EPYC).", "PBEsol+U single point with band energies (11 atoms, 324 k-points, bands at 147 k-points, spin-polarised): 19 s on 16 vCPUs (AMD EPYC).", "PBEsol+U single point with band energies (11 atoms, 324 k-points, bands at 16 k-points, spin-polarised): 29 s on 4 vCPUs (AMD EPYC).", "PBEsol+U DFPT permittivity and Born charges with their ground state (11 atoms, 120 k-points, further k-points of its own for the field's response, spin-polarised): 24 s on 16 vCPUs (AMD EPYC).", "phono3py and FourPhonon, phonon Boltzmann transport with three-phonon scattering and randomly sampled four-phonon processes, after a fit of force constants to given forces (11 atoms, 770 three-phonon q-points): 8.3 min on 16 vCPUs (AMD EPYC).", "Together these used 11 vCPU-hours."]}}